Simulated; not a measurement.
{"formula": "K2UW2O10", "space_group": "Pnma", "property": "spin–orbit splittings at the band edges", "method": {"name": "r²SCAN with spin–orbit coupling", "program": "dft", "known_error": "In our tests on 11 semiconductors with no atom heavier than tellurium, r²SCAN's split-off energies were typically 5% under the measured ones (in Carrier and Wei, arXiv:cond-mat/0403409), while its gaps are usually too narrow, and its spin splittings have had only one test against measurement (Sakano et al., arXiv:1205.3005)."}, "notes": ["The bands, and so the gap, were made self-consistent with spin–orbit coupling, with no atom moved.", "The crystal has an inversion, which with time reversal keeps every level twofold, so no band's spins are split.", "Coordinates of k are in the reciprocal axes of the conventional cell.", "The remaining notes are on the crystal's structure and ground state.", "Where empty 5f levels set the gap, that in r²SCAN can be far narrower than a hybrid functional's, and we haven't tested it against measurement.", "With spin–orbit coupling a gap in r²SCAN is usually too narrow, so it needn't be nearer the real one than the gap without."], "caution": "The crystal's structure or ground state is in some doubt; see the notes after the results.", "structure": {"cell": {"a": 14.103, "b": 7.577, "c": 8.622}, "sites": [["K", "4c", 0.1949, 0.25, 0.1519], ["K", "4c", 0.2821, 0.25, 0.6706], ["U", "4c", 0.4957, 0.25, 0.0261], ["W", "8d", 0.0734, 0.502, 0.855], ["O", "4c", 0.0809, 0.25, 0.8676], ["O", "4c", 0.1223, 0.25, 0.4423], ["O", "4c", 0.3693, 0.25, 0.9894], ["O", "4c", 0.4635, 0.25, 0.3124], ["O", "8d", 0.0161, 0.0281, 0.651], ["O", "8d", 0.0769, 0.534, 0.0655], ["O", "8d", 0.1926, 0.5307, 0.8099]], "relaxed_in": "r²SCAN", "starting_structure": "a measured one from the Crystallography Open Database"}, "values": {"r²SCAN_gap_without_the_coupling_eV": 2.47, "r²SCAN_gap_with_the_coupling_eV": 2.14, "valence_top_at": "zone-boundary point k = (0.5, 0, 0.5)", "conduction_bottom_at": "Γ", "valence_spin_splitting_meV": 0, "valence_spin_splitting_coefficient_α_eV_Å": 0, "conduction_spin_splitting_meV": 0, "conduction_spin_splitting_coefficient_α_eV_Å": 0}, "ground_state": {"method": "r²SCAN", "program": "dft", "energy_above_hull_meV_per_atom": 0, "magnetic_order": "none"}, "notes_on_the_results": {"notes": ["Without the coupling, neither edge is a threefold level that lies clear of the other bands, so no split-off energy is given.", "The remaining notes are on the crystal's structure and ground state.", "The ground state's band edges weren't searched for again with spin–orbit coupling, so its gap with that may be too wide."]}, "run_times": {"this_property": ["r²SCAN+SOC single point with band energies (60 atoms, 12 k-points, with a search for the band edges over many further k-points): 1.7 min on 16 vCPUs (Intel Xeon)."]}}